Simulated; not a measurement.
{"property": "core-level binding energies and their shifts (XPS)", "surface": "bare Ru(0001)", "species": "TiF4 (titanium tetrafluoride), adsorbed whole. Its Ti is bonded to 1 Ru of the surface; 3 of its F are each bonded to 1 Ru of the surface.", "structure_from": "r²SCAN+rVV10 in our DFT code relaxed it, after a search with a learned potential. It's the lowest structure found in which the adsorbate stays whole, and its reactions, which may lead lower, weren't searched for. In that functional it lies at -1.34 eV from the clean slab and the free adsorbate.", "series": ["Core levels after adsorption of compounds of Ti on bare Ru(0001), changing the ligands", "Core levels after adsorption of the compounds MF4 on bare Ru(0001), changing the central atom M", "Core levels after adsorption of TiF4 on the close-packed faces of bare metals, changing the metal", "Core levels after adsorption of TiF4 on the metals, nitrides and oxides that meet in selective deposition, changing the surface", "Core levels after adsorption of TiF4 on Ru(0001), changing how the surface is ended"], "slab": "The slab was cut from the bulk crystal, with 4 atomic layers. The lowest 2 are held at the bulk's places. Here its cell has 64 Ru, Ti and 4 F in all, on 1.01 nm², which makes 0.99 of the added species per nm².", "definition": "A binding energy is the energy that takes one electron out of that atom's core shell, with the other electrons relaxed and the nuclei held, as in the main line of an X-ray photoelectron spectrum (XPS). It counts from the Fermi level. For a shift from a gas, the clean face's work function is added. A shift is this line less the other, so that a positive one is a higher binding energy. Its initial-state part is the change in the depth of the shell's Kohn–Sham level without a hole, and its final-state part is the rest, which is negative where the hole is better screened. Satellites, multiplets and vibrations are left out.", "method": "Plane-wave PAW DFT in VASP 6.6.1, in r²SCAN, RPBE and PBEsol, all on that one structure, with a cutoff of 450 eV, real-space projectors, Gaussian smearing of 0.15 eV, a shifted 3×3 mesh, and the Coulomb kernel cut off across the vacuum. The PAW files are Ru, Ti_sv and F. Each energy is the difference of two self-consistent total energies, with and without the hole (ΔSCF). The hole is spherical and has no spin, and the rest of the core is frozen. The runs have no spin. The electron goes to the Fermi level. Our own classical correction, for a charge and its mirror image with the calculated dipole, takes out the repulsion of the hole's periodic images. Charges are Bader's, from critic2, and count the hole's own. They're only a rough guide to a shift, since a hole makes its atom's basin swell, and the border between two atoms of one element moves easily. So a species' gain of Bader electrons overstates what the hole draws from the slab, most of all where its atom is bonded to the surface. A bond here is a distance within about 0.4 Å of the sum of two covalent radii.", "scale": "The calculation gives only differences, so each functional is made to match one measured line of each element, which no shift depends on: Ti 2p3/2 at 453.8 eV from the Fermi level in titanium (as given by the X-Ray Data Booklet); F 1s at 694.31 eV in HF gas (as given by Beach, 1985); Ru 3d5/2 at 280 eV from the Fermi level in ruthenium (as given by the X-Ray Data Booklet).", "known_errors": "Our lab check was on faces of metals, clean and with atoms or small molecules. r²SCAN missed 19 measured shifts of the substrate's own top atoms by 0.07 eV on average, or 20% of their mean size (RPBE by 0.06 eV and PBEsol by 0.06 eV), and by 0.1 at most, and had the right sign in 15 of the 15 of 0.2 eV or more. It missed 34 binding energies by 0.20 eV on average, or 0.05% (RPBE by 0.26 eV and PBEsol by 0.27 eV), and by 0.7 at most. In a change of those from one species or surface to another it missed by 0.29 eV, or 23% of the changes' mean size. That met our own marks. It had no case like this one, with such a species on this sort of substrate, so these values' errors may be larger. A transition metal's own line in a compound is less sure: r²SCAN missed 6 measured shifts of Ti, Cr, Fe and Co between gases by 0.45 eV on average, or 18% (HSE06 by 0.30 eV). The scale of Ti is set in a metallic crystal, and carries over to other materials less well. On such scales r²SCAN's binding energies of gases were off from measurements by -0.1 to +0.1 eV for Sn, -1.2 to -0.3 eV for Ti, -1.1 to -0.3 eV for Cr, +0.3 to +0.4 eV for Fe and +0.2 to +0.9 eV for Co (at most 0.3%), and no other element was tested. A distance between such a line and another element's has that error too, and shifts between like compounds should be surer. On the molecules by which we chose the PAW files, r²SCAN's shifts differed on average from those of all-electron PySCF, whose whole core relaxes, by 0.09 eV for Ti (3%; 3 molecules; 0.10 eV in the final-state part alone), 0.03 eV for F (3%; 8 molecules; 0.01 eV in the final-state part alone) and 0.34 eV for Ru (5%; 3 molecules; 0.07 eV in the final-state part alone). In tests on Al, Cu or Ru, a line moved by 0.02 eV on average and 0.07 at most with the holes twice as far apart, at the same coverage (6 holes, in PBEsol); by 0.01 eV on average and 0.02 at most with a finer k-mesh (6 holes, in PBEsol); by 0.04 eV on average and 0.14 at most with a cutoff of 600 eV and exact projectors (6 holes, in r²SCAN). At the top of a tall species the holes' distance moved one by 0.11 eV. No thicker slab of a metal was tested. No shift of a surface species from a free molecule was checked against measurements, and such a one also has the error of the face's vacuum level. The lines are for this coverage, and include the field of the species in the other cells. In three PBEsol tests outside metals, a quarter of the coverage moved a line by 0.14 to 0.37 eV, or 14 to 27% of the species' change to the vacuum level. A line also depends on its structure: bonds 0.02 Å shorter moved one molecule's Hf 4f by 0.22 eV.", "substrate": {"about": "Its own lines are of a hole in a supercell of 96 atoms of the bulk crystal, at the slab's calculated lattice. The scales' crystals have lattices of their own, so even a pure metal's line can differ a little from the one that sets its scale.", "binding_energy_eV": {"Ru 3d5/2": {"r²SCAN": 279.99, "RPBE": 280.0, "PBEsol": 279.99}}, "clean_face's_work_function_eV": {"r²SCAN": 5.05, "RPBE": 4.87, "PBEsol": 5.17}, "work_function_with_the_species_in_r²SCAN_eV": 5.56}, "lines": [{"line": "Ti 2p3/2", "atom": "Ti1", "which_is": "Ti in TiF4, bonded to 4 F, and to Ru of the surface", "atoms_like_it_with_itself": 1, "bond_lengths_ang": {"F": [1.76, 1.91, 1.93, 1.93], "surface Ru": [2.47]}, "height_over_the_clean_face's_outermost_heavy_atom_ang": 2.2, "doubt": "So cases with and without spin compare poorly.", "binding_energy_eV": {"RPBE": 455.71, "PBEsol": 455.69}, "shifts": [{"from": "free TiF4's Ti bonded to 4 F", "eV": {"RPBE": -6.34, "PBEsol": -6.08}, "initial-state_part_in_r²SCAN_eV": -1.51, "final-state_part_in_r²SCAN_eV": -4.99}], "in_r²SCAN": {"bader_charge_without_and_with_the_hole_e": [2.06, 1.73], "species'_gain_of_bader_electrons_with_the_hole": 1.16, "correction_for_the_hole's_images_already_included_eV": 0.0}}, {"line": "F 1s", "atom": "F2", "which_is": "F in TiF4, bonded to Ti, and to Ru of the surface", "atoms_like_it_with_itself": 2, "bond_lengths_ang": {"Ti": [1.93], "surface Ru": [2.19]}, "height_over_the_clean_face's_outermost_heavy_atom_ang": 2.2, "binding_energy_eV": {"r²SCAN": 683.74, "RPBE": 683.67, "PBEsol": 683.76}, "shifts": [{"from": "free TiF4's F bonded to Ti", "eV": {"r²SCAN": -4.04, "RPBE": -4.08, "PBEsol": -3.88}, "initial-state_part_in_r²SCAN_eV": -1.0, "final-state_part_in_r²SCAN_eV": -3.04}], "in_r²SCAN": {"bader_charge_without_and_with_the_hole_e": [-0.69, -0.03], "species'_gain_of_bader_electrons_with_the_hole": 0.51, "correction_for_the_hole's_images_already_included_eV": -0.02}}, {"line": "F 1s", "atom": "F3", "which_is": "F in TiF4, bonded to Ti, and to Ru of the surface", "atoms_like_it_with_itself": 1, "bond_lengths_ang": {"Ti": [1.91], "surface Ru": [2.13]}, "height_over_the_clean_face's_outermost_heavy_atom_ang": 2.1, "binding_energy_eV": {"r²SCAN": 684.11, "RPBE": 684.06, "PBEsol": 684.15}, "shifts": [{"from": "free TiF4's F bonded to Ti", "eV": {"r²SCAN": -3.67, "RPBE": -3.7, "PBEsol": -3.49}, "initial-state_part_in_r²SCAN_eV": -0.64, "final-state_part_in_r²SCAN_eV": -3.03}], "in_r²SCAN": {"bader_charge_without_and_with_the_hole_e": [-0.67, -0.03], "species'_gain_of_bader_electrons_with_the_hole": 0.54, "correction_for_the_hole's_images_already_included_eV": -0.01}}, {"line": "F 1s", "atom": "F4", "which_is": "F in TiF4, bonded to Ti", "atoms_like_it_with_itself": 1, "bond_lengths_ang": {"Ti": [1.76]}, "height_over_the_clean_face's_outermost_heavy_atom_ang": 3.5, "binding_energy_eV": {"r²SCAN": 683.86, "RPBE": 683.87, "PBEsol": 683.88}, "shifts": [{"from": "free TiF4's F bonded to Ti", "eV": {"r²SCAN": -3.91, "RPBE": -3.89, "PBEsol": -3.77}, "initial-state_part_in_r²SCAN_eV": -1.3, "final-state_part_in_r²SCAN_eV": -2.61}], "in_r²SCAN": {"bader_charge_without_and_with_the_hole_e": [-0.63, 0.03], "species'_gain_of_bader_electrons_with_the_hole": 0.64, "correction_for_the_hole's_images_already_included_eV": -0.1}}, {"line": "Ru 3d5/2", "atom": "Ru5", "which_is": "surface Ru bonded to 9 Ru, and to F of the species", "atoms_like_it_with_itself": 3, "bond_lengths_ang": {"Ru": "2.60 to 2.74", "species F": [2.19]}, "height_over_the_clean_face's_outermost_heavy_atom_ang": 0.0, "binding_energy_eV": {"r²SCAN": 279.84, "RPBE": 279.83, "PBEsol": 279.86}, "shifts": [{"from": "the substrate's own line", "eV": {"r²SCAN": -0.16, "RPBE": -0.16, "PBEsol": -0.13}, "initial-state_part_in_r²SCAN_eV": -0.08, "final-state_part_in_r²SCAN_eV": -0.08}], "in_r²SCAN": {"bader_charge_without_and_with_the_hole_e": [0.16, -0.12], "correction_for_the_hole's_images_already_included_eV": 0.0}}, {"line": "Ru 3d5/2", "atom": "Ru6", "which_is": "surface Ru bonded to 9 Ru, and to Ti of the species", "atoms_like_it_with_itself": 1, "bond_lengths_ang": {"Ru": "2.57 to 2.82", "species Ti": [2.47]}, "height_over_the_clean_face's_outermost_heavy_atom_ang": 0.0, "binding_energy_eV": {"r²SCAN": 279.51, "RPBE": 279.53, "PBEsol": 279.53}, "shifts": [{"from": "the substrate's own line", "eV": {"r²SCAN": -0.48, "RPBE": -0.47, "PBEsol": -0.47}, "initial-state_part_in_r²SCAN_eV": -0.55, "final-state_part_in_r²SCAN_eV": 0.07}], "in_r²SCAN": {"bader_charge_without_and_with_the_hole_e": [-0.32, -0.58], "correction_for_the_hole's_images_already_included_eV": 0.0}}], "agreement_of_the_functionals": {"shifts_whose_sign_they_agree_on": 6, "shifts_whose_sign_they_disagree_on": 0, "their_mean_span": "0.17 eV, or 5% of the shifts' mean size"}, "clean_face's_top_atoms'_binding_energies_in_r²SCAN_eV": ["Ru bonded to 9 Ru, 0.0 Å deep: 279.65", "Ru bonded to 12 Ru, 2.0 Å deep: 280.16"], "structure": {"about": "In Å, with z along the outward normal. The atoms with lines are numbered, and the rest of the species and the slab's nearest atoms follow.", "cell_ang": [[10.788, 0.0, 0.0], [-5.394, 9.343, 0.0], [0.0, 0.0, 20.0]], "atoms": ["Ti1 0.00 0.00 0.00", "F2 -1.78 -0.76 -0.07", "F3 -0.96 1.65 -0.13", "F4 0.61 -1.05 1.28", "Ru5 -2.23 -0.81 -2.20", "Ru6 0.48 -0.84 -2.28", "F 1.53 1.18 -0.07", "Ru -0.93 1.60 -2.26", "Ru 1.81 1.52 -2.21", "Ru 1.81 -0.02 -4.32", "Ru 0.45 -2.37 -4.35", "Ru -0.89 -0.02 -4.31", "Ru -2.24 -2.35 -4.30", "Ru -3.59 -0.03 -4.29", "Ru 1.79 -3.12 -2.26", "Ru 3.16 -0.82 -2.26", "Ru -0.89 -3.15 -2.27", "Ru -3.60 -3.14 -2.26", "Ru -4.96 -0.79 -2.25", "Ru -3.63 1.55 -2.26", "Ru -2.27 3.90 -2.27", "Ru -4.93 -5.43 -2.26"]}, "run_times": ["the ground state of a slab in VASP, in PBEsol and then RPBE and then r²SCAN (69 atoms): 1,170 s on 16 vCPUs (AMD EPYC).", "a core hole of a slab in VASP, in PBEsol and then RPBE and then r²SCAN, 6 runs (69 atoms): 1,270 to 2,891 s each on 16 vCPUs (AMD EPYC, Intel Xeon)."]}